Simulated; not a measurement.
{"formula": "Rb2Y2TeS3", "space_group": "P3m1", "property": "band gap", "method": {"name": "HSE06, without phonons or spin–orbit coupling, but for the values that name the coupling", "program": "dft", "known_error": "In our tests on 150 semiconductors to which it gave 1 to 4 eV, HSE06 missed the measured gap by 0.3 eV on average, and was up to about 1 eV too narrow in ionic ones."}, "notes": ["The change that spin–orbit coupling makes to the gap is from HSE06 made self-consistent with it.", "In our tests on 16 gaps under 4 eV, HSE06 with the coupling was 0.2 eV narrower than measured on average, and it can be 1 eV narrower in an ionic crystal."], "values": {"band_gap_eV": 1.73, "gap_type": "indirect", "valence_top_at": "Γ", "conduction_bottom_at": "M", "least_direct_gap_eV": 2.68, "least_direct_gap_at": "M", "band_gap_with_spin_orbit_eV": 1.47, "least_direct_gap_with_spin_orbit_eV": 2.45}, "structure": {"cell": {"a": 4.139, "c": 15.72}, "sites": [["Rb", "1a", 0, 0, 0], ["Rb", "1b", "1/3", "2/3", 0.4771], ["Y", "1c", "2/3", "1/3", 0.2385], ["Y", "1c", "2/3", "1/3", 0.7625], ["Te", "1a", 0, 0, 0.6433], ["S", "1a", 0, 0, 0.33], ["S", "1b", "1/3", "2/3", 0.1468], ["S", "1b", "1/3", "2/3", 0.8523]], "relaxed_in": "r²SCAN+rVV10", "starting_structure": "a calculated one from the Open Quantum Materials Database"}, "ground_state": {"method": "r²SCAN+rVV10", "program": "dft", "energy_above_hull_meV_per_atom": 30, "band_gap_eV": 1.29, "band_gap_with_spin_orbit_eV": 1.06, "magnetic_order": "none"}, "run_times": {"this_property": ["HSE06 single point with band energies (8 atoms, 98 k-points, bands at 2 k-points): 51 s on 16 vCPUs (Intel Xeon).", "HSE06 single point (8 atoms, 36 k-points): 12 s on 16 vCPUs (Intel Xeon).", "HSE06+SOC single point (8 atoms, 36 k-points): 2.6 min on 16 vCPUs (Intel Xeon).", "Together these used 59 vCPU-minutes."]}}